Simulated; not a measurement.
{"title": "On CaF₂(111), one Ca atom takes 2 OCH₃ in exchange for the surface's halide", "sort": "ligand exchange", "process": "A model of a step in thermal atomic layer etching. Materials and reagents are varied systematically, so this pair needn't be a known or workable etch.", "surface": "CaF₂(111). The reacting atom is one of the top Ca atoms, chosen for its low coordination. It starts with 7 F as neighbours, of which no F is terminal.", "notation": "Each energy is that of its equation's right side less the left, so it's negative where energy is released. What isn't in square brackets is a gas.", "series": [{"series": "On fluorides and fluorinated surfaces, a metal atom takes 2 OCH₃ in exchange for the surface's halide", "what_changes": "the surface", "here": "CaF₂(111)"}, {"series": "On the (111) face of a fluorite difluoride, a metal atom takes 2 OCH₃ in exchange for the surface's halide", "what_changes": "the compound", "here": "CaF₂"}, {"series": "On CaF₂(111), one Ca atom takes 2 of an anionic ligand in exchange for the surface's halide", "what_changes": "the ligand", "here": "OCH₃"}, {"series": "On CaF₂(111), one Ca atom takes one OCH₃ after another", "what_changes": "their number", "here": 2}, {"series": "On fluorides and fluorinated surfaces, a metal atom takes as many OCH₃ as its valence", "what_changes": "the surface", "here": "CaF₂(111)"}], "method": {"slab": "The slab was cut from the crystal, at r²SCAN+rVV10's lattice, as a stoichiometric and nonpolar one whose ending the learned potential PET-MAD chose. Both its sides were relaxed in r²SCAN+rVV10 before its lowest atoms were held. For this record DFT relaxed all but the 24 held atoms of the slab's 108 (Ca₃₆F₇₂), in a periodic cell of 13.27 by 13.27 Å at 60° (1.52 nm²) that is 27.5 Å high.", "dft": "Plane-wave PAW DFT in our DFT code, with a cutoff of 570 eV (around which the plane waves fade out), the Γ point alone, Gaussian smearing of 0.02 eV and a dipole correction. Each gas is one molecule in a box, at the same cutoff. Structures were converged on r²SCAN+rVV10's own forces, to 0.03 eV/Å unless a doubt says otherwise, by our optimiser, in which a learned potential only chooses the next point. Each energy is then a single point with a search for lower electronic states, magnetic ones included. The values in HSE06-D3(BJ), rev-vdW-DF2, RPBE and ωB97M-V are such single points on r²SCAN+rVV10's structures, and not those methods' own minima or saddles. RPBE has no dispersion term, so can put a state that dispersion binds, as it does a large adsorbed molecule, far too high.", "search": "Each changed surface was searched with the potential PET-MAD-S 1.6, learned from r²SCAN without spin, with D3(BJ) added, in 144 to 480 relaxations from random starts, short hot dynamics, ligands placed anew and hops of anions. Only forms in which every ligand is whole and bonded to the reacting atom, and no other metal atom has moved by over 1.6 Å, were counted. Those counts include a deeper search, from new starts and with more moves of anions, for the surface with 2 OCH₃ on its Ca atom and 2 F fewer and the surface without its Ca atom and 2 F. The vacancy was also searched without the limit on moves, which gained 0.1 eV at most. Molecules' shapes and spins were searched with the learned potential OrbMol-v2. DFT relaxed the lowest one or few of each, and its own lowest is given. A lower form may exist.", "crystal": "The bulk crystal is CaF₂ in the space group Fm-3m, relaxed in r²SCAN+rVV10, with a 7×7×7 mesh of k-points."}, "known_errors": ["This sort missed our check against the temperatures at which chlorosilanes and TiCl₄ begin to etch fluoride powders, which tests only an order. Over 17 cases, the energy of an atom's whole removal from one flat face in r²SCAN+rVV10 put 28 of 38 like pairs (74%) in the measured order, where the mark was 75% and chance gives 50%. Those cases rest on seven slabs, and no other ligand or sort of surface was tested.", "A search with twice the effort and another seed led DFT to a form of one of the changed surfaces over 0.1 eV lower in 11 of 46 repeated cases (by up to 1.33 eV). Those repeats were made without any deeper search. On halides, slabs with 1.5 to 2.1 times the atoms changed 12 cases' energies by 0.076 eV on average (2.1% of their mean size), and by at most 0.22. VASP, on the same structures and where it found the same total moments, changed 26 cases' energies by 0.035 eV on average (1.3% of their mean size), and by at most 0.18. A finer k-mesh changed 24 cases' energies by 0.007 eV on average (0.2% of their mean size), and by at most 0.08.", "With two or more ligands on the atom, one search alone can miss a far lower form. ", "Molecules and crystals passed our check of the changes between like cases, against measured or tabulated enthalpies, which include the vibrations that these energies lack. r²SCAN+rVV10's mean errors, with their shares of the enthalpies' mean size, were 0.17 eV (5%) for 19 sublimations of halides, 0.10 eV (9%) for 13 gaseous dimers and adducts, 0.31 eV (33%) for 9 gas reactions that each exchange two to four F for Cl (half of it from InF₃ alone) and 0.33 eV (35%) for 4 reactions that form gaseous acetylacetonates. In the first two groups its values mostly lie above the enthalpies. On r²SCAN+rVV10's structures the four shares were 4, 8, 50 and 52% in HSE06-D3(BJ); 11, 10, 39 and 46% in rev-vdW-DF2; 43, 42, 41 and 53% in RPBE; 4, 5, 35 and 24% in ωB97M-V.", "Energies are electronic ones, extrapolated to no smearing, with no zero-point, thermal or entropy terms and no spin–orbit coupling. They hold for this slab and coverage, and the slab's size wasn't varied for this case.", "These are differences between minima. No barrier was calculated, nor any decomposition of the ligands, and each gas is the one written molecule, though some would condense or form larger ones."], "values": [{"quantity": "energy to take up the last ligand from its acid", "definition": "[the surface with 1 OCH₃ on its Ca atom and 1 F fewer] + CH₃OH → [the surface with 2 OCH₃ on its Ca atom and 2 F fewer] + HF", "eV": {"r²SCAN+rVV10": 0.81, "HSE06-D3(BJ)": 0.7, "rev-vdW-DF2": 0.75, "RPBE": 0.93, "ωB97M-V": 0.78}, "agreement": "The 4 methods with dispersion agree on the sign, and span 0.11 eV, or 14% of r²SCAN+rVV10's value. RPBE, without dispersion, has the same sign as r²SCAN+rVV10."}, {"quantity": "energy for the atom to leave with its ligands", "definition": "[the surface with 2 OCH₃ on its Ca atom and 2 F fewer] → [the surface without its Ca atom and 2 F] + Ca(OCH₃)₂", "eV": {"r²SCAN+rVV10": 6.26, "HSE06-D3(BJ)": 6.32, "rev-vdW-DF2": 5.72, "RPBE": 4.3, "ωB97M-V": 6.39}, "agreement": "The 4 methods with dispersion agree on the sign, and span 0.67 eV, or 11% of r²SCAN+rVV10's value. RPBE, without dispersion, has the same sign as r²SCAN+rVV10."}, {"quantity": "energy for the atom to leave as its plain halide", "definition": "[the starting surface] → [the surface without its Ca atom and 2 F] + CaF₂", "eV": {"r²SCAN+rVV10": 6.55, "HSE06-D3(BJ)": 6.46, "rev-vdW-DF2": 5.92, "RPBE": 4.75, "ωB97M-V": 6.66}, "agreement": "The 4 methods with dispersion agree on the sign, and span 0.74 eV, or 11% of r²SCAN+rVV10's value. RPBE, without dispersion, has the same sign as r²SCAN+rVV10."}, {"quantity": "energy of the whole removal from this site", "definition": "[the starting surface] + 2 CH₃OH → [the surface without its Ca atom and 2 F] + Ca(OCH₃)₂ + 2 HF", "eV": {"r²SCAN+rVV10": 7.88, "HSE06-D3(BJ)": 7.72, "rev-vdW-DF2": 7.22, "RPBE": 6.12, "ωB97M-V": 7.97}, "agreement": "The 4 methods with dispersion agree on the sign, and span 0.75 eV, or 10% of r²SCAN+rVV10's value. RPBE, without dispersion, has the same sign as r²SCAN+rVV10."}, {"quantity": "energy of the whole removal from the bulk crystal", "definition": "[one Ca atom's share of the bulk crystal] + 2 CH₃OH → Ca(OCH₃)₂ + 2 HF", "eV": {"r²SCAN+rVV10": 5.95, "HSE06-D3(BJ)": 5.84, "rev-vdW-DF2": 5.42, "RPBE": 4.57, "ωB97M-V": 5.91}, "agreement": "The 4 methods with dispersion agree on the sign, and span 0.53 eV, or 9% of r²SCAN+rVV10's value. RPBE, without dispersion, has the same sign as r²SCAN+rVV10."}, {"quantity": "energy to take up the last ligand from another reagent", "definition": "[the surface with 1 OCH₃ on its Ca atom and 1 F fewer] + Si(CH₃)₃(OCH₃) → [the surface with 2 OCH₃ on its Ca atom and 2 F fewer] + SiF(CH₃)₃", "eV": {"r²SCAN+rVV10": 0.26, "HSE06-D3(BJ)": 0.19, "rev-vdW-DF2": 0.24, "RPBE": 0.31, "ωB97M-V": 0.27}, "agreement": "The 4 methods with dispersion agree on the sign, and span 0.08 eV, or 31% of r²SCAN+rVV10's value. RPBE, without dispersion, has the same sign as r²SCAN+rVV10."}, {"quantity": "energy of the whole removal from this site by that reagent", "definition": "[the starting surface] + 2 Si(CH₃)₃(OCH₃) → [the surface without its Ca atom and 2 F] + Ca(OCH₃)₂ + 2 SiF(CH₃)₃", "eV": {"r²SCAN+rVV10": 6.79, "HSE06-D3(BJ)": 6.71, "rev-vdW-DF2": 6.21, "RPBE": 4.89, "ωB97M-V": 6.94}, "agreement": "The 4 methods with dispersion agree on the sign, and span 0.73 eV, or 11% of r²SCAN+rVV10's value. RPBE, without dispersion, has the same sign as r²SCAN+rVV10."}], "states": {"about": "All of these are r²SCAN+rVV10's, unless a key names another method. An atom's number is its place in the cell, and a bonded neighbour is any atom within about 1.3 times the sum of the covalent radii. A slab's gap and edges are those of the whole thin slab at its k-points, surface states and underside included, so they aren't the material's own. Where a molecule has no bound empty level, its LUMO is a state of its box. The dipole is the whole cell's, and is positive where its positive end is on top. Numbers differ from state to state. Positions are those of the reacting atom, its ligands and their bonded neighbours, or of the atoms around a vacancy, with the vacuum along +z.", "each": [{"state": "the starting surface", "formula": "Ca₃₆F₇₂", "bonded_neighbours_Å": {"Ca16": "F64 2.33, F96 2.35, F65 2.35, F86 2.35, F84 2.35, F67 2.35, F87 2.35"}, "bonds_that_tie_it_to_the_surface_Å": {"Ca16": [2.33, 2.35, 2.35, 2.35, 2.35, 2.35, 2.35]}, "bader_charges_e": {"Ca16": 1.7}, "gap_eV": {"r²SCAN+rVV10": 7.54, "HSE06-D3(BJ)": 8.63}, "band_edges_from_the_vacuum_eV": {"r²SCAN+rVV10": {"highest_filled": -8.5, "lowest_empty": -0.96}, "HSE06-D3(BJ)": {"highest_filled": -9.56, "lowest_empty": -0.93}}, "dipole_e_Å": 0.03, "positions_Å": "Ca16 9.95 9.58 13.05; F64 9.95 9.58 10.71; F65 7.74 9.58 12.25; F67 11.06 7.66 12.26; F84 11.06 11.49 12.26; F86 8.85 7.66 13.84; F87 12.16 9.58 13.84; F96 8.85 11.49 13.85"}, {"state": "the surface with 1 OCH₃ on its Ca atom and 1 F fewer", "formula": "Ca₃₆CH₃OF₇₁", "bonded_neighbours_Å": {"Ca16": "F64 2.34, F65 2.34, F84 2.34, F86 2.35, F87 2.35, F67 2.35, O108 2.43"}, "bonds_that_tie_it_to_the_surface_Å": {"Ca16": [2.34, 2.34, 2.34, 2.35, 2.35, 2.35]}, "ligands'_bonds_to_metal_atoms_Å": ["OCH₃: O108–Ca16 2.43, O108–Ca33 2.43, O108–Ca36 2.43"], "rise_from_its_starting_place_Å": 0.0, "bader_charges_e": {"Ca16": 1.69, "O108": -1.29, "sum over the ligands": -0.81}, "gap_eV": {"r²SCAN+rVV10": 5.42, "HSE06-D3(BJ)": 6.27}, "dipole_e_Å": 0.09}, {"state": "the surface with 2 OCH₃ on its Ca atom and 2 F fewer", "formula": "Ca₃₆C₂H₆O₂F₇₀", "bonded_neighbours_Å": {"Ca16": "F65 2.34, F67 2.35, F64 2.35, F84 2.35, F86 2.35, O107 2.43, O112 2.43"}, "bonds_that_tie_it_to_the_surface_Å": {"Ca16": [2.34, 2.35, 2.35, 2.35, 2.35]}, "ligands'_bonds_to_metal_atoms_Å": ["OCH₃: O107–Ca16 2.43, O107–Ca33 2.42, O107–Ca36 2.41", "OCH₃: O112–Ca16 2.43, O112–Ca22 2.43, O112–Ca31 2.42"], "rise_from_its_starting_place_Å": 0.01, "bader_charges_e": {"Ca16": 1.68, "O107": -1.29, "O112": -1.29, "sum over the ligands": -1.63}, "gap_eV": {"r²SCAN+rVV10": 5.38, "HSE06-D3(BJ)": 6.21}, "band_edges_from_the_vacuum_eV": {"r²SCAN+rVV10": {"highest_filled": -6.26, "lowest_empty": -0.88}, "HSE06-D3(BJ)": {"highest_filled": -7.08, "lowest_empty": -0.87}}, "dipole_e_Å": 0.16, "positions_Å": "Ca16 9.95 9.57 13.06; Ca22 9.95 5.75 13.05; Ca31 6.64 7.66 13.05; Ca33 9.95 13.41 13.05; Ca36 6.64 11.49 13.05; F64 9.95 9.58 10.71; F65 7.75 9.57 12.24; F67 11.04 7.66 12.25; F84 11.05 11.49 12.25; F86 12.16 9.57 13.86; O107 8.84 11.49 14.04; C108 8.91 11.50 15.45; H109 9.19 12.48 15.86; H110 7.95 11.22 15.92; H111 9.66 10.78 15.84; O112 8.84 7.66 14.05; C113 8.79 7.58 15.46; H114 8.57 6.56 15.82; H115 8.01 8.23 15.88; H116 9.74 7.89 15.93"}, {"state": "CH₃OH", "formula": "CH₄O", "bonded_neighbours_Å": {"H1": "O2 0.96"}, "bader_charges_e": {"H1": 0.56, "O2": -1.11}}, {"state": "HF", "formula": "HF", "bonded_neighbours_Å": {"H1": "F2 0.92"}, "bader_charges_e": {"H1": 0.72, "F2": -0.72}}, {"state": "the surface without its Ca atom and 2 F", "formula": "Ca₃₅F₇₀", "other_starts_relaxed_by_dft_lie_higher_by_eV": [0.26, 0.45], "bonded_neighbours_Å": {"F64": "Ca30 2.25, Ca35 2.25, Ca14 2.38", "F63": "Ca14 2.24, Ca31 2.25, Ca15 2.25", "F66": "Ca21 2.21, Ca23 2.29, Ca15 2.33", "F83": "Ca32 2.21, Ca33 2.29, Ca31 2.33", "F93": "Ca33 2.21, Ca23 2.21", "Ca23": "F93 2.21, F66 2.29, F84 2.37, F37 2.38, F44 2.39, F48 2.43, F86 2.49", "Ca33": "F93 2.21, F83 2.29, F85 2.37, F72 2.38, F44 2.39, F70 2.43, F92 2.49", "Ca35": "F71 2.22, F64 2.25, F74 2.26, F87 2.30, F78 2.31, F90 2.33"}, "gap_eV": {"r²SCAN+rVV10": 6.36, "HSE06-D3(BJ)": 7.39}, "dipole_e_Å": 0.2, "positions_Å": "Ca23 -0.04 7.70 13.10; Ca33 -0.04 11.45 13.10; Ca35 6.43 11.42 12.96; F63 9.95 9.58 10.56; F64 7.56 9.57 12.35; F66 -2.18 7.48 12.32; F83 -2.18 11.68 12.31; F93 -0.58 9.58 14.14"}, {"state": "Ca(OCH₃)₂", "formula": "CaC₂H₆O₂", "bonded_neighbours_Å": {"Ca1": "O7 2.02, O2 2.02"}, "bader_charges_e": {"Ca1": 1.61, "O2": -1.34, "O7": -1.34}, "homo_lumo_gap_eV": {"r²SCAN+rVV10": 3.95, "HSE06-D3(BJ)": 4.46}, "positions_Å": "Ca1 8.26 9.94 7.90; O2 7.79 8.28 8.96; C3 7.52 7.17 9.75; H4 7.92 6.25 9.31; H5 6.44 7.01 9.88; H6 7.95 7.26 10.75; O7 9.15 11.70 7.45; C8 9.80 12.90 7.21; H9 9.10 13.75 7.21; H10 10.32 12.90 6.24; H11 10.56 13.12 7.98"}, {"state": "CaF₂", "formula": "CaF₂", "bonded_neighbours_Å": {"Ca1": "F3 1.98, F2 1.98"}, "bader_charges_e": {"Ca1": 1.65, "F3": -0.82}}, {"state": "Si(CH₃)₃(OCH₃)", "formula": "SiC₄H₁₂O", "bonded_neighbours_Å": {"Si1": "O14 1.65, C6 1.86, C10 1.87, C2 1.87"}, "bader_charges_e": {"Si1": 3.05, "C10": -0.73, "O14": -1.42}}, {"state": "SiF(CH₃)₃", "formula": "SiC₃H₉F", "bonded_neighbours_Å": {"Si1": "F2 1.61, C11 1.86, C3 1.86, C7 1.86"}, "bader_charges_e": {"Si1": 3.06, "F2": -0.88, "C11": -0.75}}]}, "run_times": ["r²SCAN+rVV10 relaxation in our DFT code, with the learned potential PET-MAD choosing the steps, 9 runs (105 to 116 atoms): 29 to 78 s each on 16 vCPUs (AMD EPYC, Intel Xeon).", "r²SCAN+rVV10 single point in our DFT code, with a search for lower electronic states, 9 runs (105 to 116 atoms): 48 to 204 s each on 16 vCPUs (AMD EPYC, Intel Xeon, Intel Xeon 6975P-C).", "search for low forms with the learned potential PET-MAD and D3(BJ), 7 runs (105 to 116 atoms): 1,077 to 4,019 s each on 16 vCPUs (AMD EPYC, Intel Xeon).", "search for low forms with the learned potential PET-MAD and D3(BJ) (108 atoms): 2,636 s on 32 vCPUs (AMD EPYC).", "rev-vdW-DF2 single point in our DFT code, with a search for lower electronic states, 5 runs (105 to 116 atoms): 33 to 131 s each on 16 vCPUs (AMD EPYC, Intel Xeon, Intel Xeon 6975P-C).", "RPBE single point in our DFT code, with a search for lower electronic states, 5 runs (105 to 116 atoms): 28 to 54 s each on 16 vCPUs (AMD EPYC).", "HSE06-D3(BJ) single point in our DFT code, with a search for lower electronic states, 3 runs (108 to 116 atoms): 13 to 20 s each on one H100.", "ωB97M-V single point in our DFT code, with a search for lower electronic states, 3 runs (105 to 108 atoms): 31 to 35 s each on one H200.", "ωB97M-V single point in our DFT code, with a search for lower electronic states, 2 runs (112 to 116 atoms): 46 to 47 s each on one H100.", "search for a molecule's low forms with the learned potential OrbMol-v2, 6 runs (2 to 18 atoms): 8 to 34 s each on 8 vCPUs (AMD EPYC, Intel Xeon).", "r²SCAN+rVV10 relaxation of a molecule in our DFT code, with the learned potential OrbMol-v2 choosing the steps, 6 runs (2 to 18 atoms): 12 to 61 s each on 16 vCPUs (AMD EPYC, Intel Xeon).", "r²SCAN+rVV10 single point of a molecule in our DFT code, with a search for lower electronic states, 6 runs (2 to 18 atoms): 32 to 157 s each on 8 vCPUs (AMD EPYC, Intel Xeon).", "rev-vdW-DF2 single point of a molecule in our DFT code, with a search for lower electronic states, 6 runs (2 to 18 atoms): 18 to 94 s each on 8 vCPUs (AMD EPYC, Intel Xeon).", "RPBE single point of a molecule in our DFT code, with a search for lower electronic states, 6 runs (2 to 18 atoms): 9 to 55 s each on 8 vCPUs (AMD EPYC, Intel Xeon).", "HSE06-D3(BJ) single point of a molecule in our DFT code, with a search for lower electronic states, 4 runs (2 to 14 atoms): 19 to 38 s each on 8 vCPUs (AMD EPYC).", "ωB97M-V single point of a molecule in our DFT code, with a search for lower electronic states, 3 runs (2 to 6 atoms): 57 to 80 s each on 8 vCPUs (AMD EPYC).", "HSE06-D3(BJ) single point in our DFT code, with a search for lower electronic states, 2 runs (105 atoms): 15 to 19 s each on one H200.", "HSE06-D3(BJ) single point of a molecule in our DFT code, with a search for lower electronic states (11 atoms): 13 s on one H100.", "ωB97M-V single point of a molecule in our DFT code, with a search for lower electronic states (11 atoms): 20 s on one H100.", "HSE06-D3(BJ) single point of a molecule in our DFT code, with a search for lower electronic states (18 atoms): 10 s on one H200.", "ωB97M-V single point of a molecule in our DFT code, with a search for lower electronic states, 2 runs (14 to 18 atoms): 18 to 20 s each on one H200.", "a run of our DFT code that needed more memory (14 atoms): 55 s on 8 vCPUs (AMD EPYC).", "r²SCAN+rVV10 single point of the bulk crystal in our DFT code, with a search for lower electronic states (3 atoms): 4 s on 16 vCPUs (AMD EPYC).", "rev-vdW-DF2 single point of the bulk crystal in our DFT code, with a search for lower electronic states (3 atoms): 3 s on 16 vCPUs (AMD EPYC).", "RPBE single point of the bulk crystal in our DFT code, with a search for lower electronic states (3 atoms): 4 s on 16 vCPUs (AMD EPYC).", "HSE06-D3(BJ) single point of the bulk crystal in our DFT code, with a search for lower electronic states (3 atoms): 34 s on 16 vCPUs (AMD EPYC).", "ωB97M-V single point of the bulk crystal in our DFT code, with a search for lower electronic states (3 atoms): 17 s on one H200."]}